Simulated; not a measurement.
{"formula": "BaLaAgTeSe2", "space_group": "Cmcm", "property": "large polarons", "method": {"name": "r²SCAN+rVV10, by Fröhlich's model and Feynman's solution of it, from the band masses, the Born charges and the vibrations at Γ, with the response to a field in r²SCAN", "program": "dft", "known_error": "In our tests on six simple semiconductors and halides, the electrons' coupling lay within 20% of the value that follows from measurements in five (listed by Devreese, arXiv:cond-mat/0004497) and was half of it in CuCl (whose measured phonon we took from memory), and holes, edges of d or f bands and compounds of Pb, Bi or Po weren't tested."}, "notes": ["Spin–orbit coupling is left out. Where an edge is made of the levels of Te or Se, other than s levels, it can change that carrier's mass severalfold, and the other values change with the mass.", "Masses are in electron masses, at the polar phonons' energy from each band edge, and α is the Fröhlich coupling. The model leaves out short-range forces, which can trap a carrier whatever its α.", "Here k is in the reciprocal vectors of the cell that is given.", "The remaining notes are on the crystal's structure and ground state.", "r²SCAN+rVV10 puts Cu's and Ag's filled d levels too high, so such a compound's gap is typically 0.6 to 1.1 eV too narrow, and can close.", "With spin–orbit coupling a gap in r²SCAN+rVV10 is usually too narrow, so it needn't be nearer the real one than the gap without."], "structure": {"cell": {"a": 4.412, "b": 14.653, "c": 11.638}, "sites": [["Ag", "4c", 0, 0.4765, 0.25], ["Ba", "4c", 0, 0.7719, 0.25], ["La", "4a", 0, 0, 0], ["Te", "4c", 0, 0.0933, 0.25], ["Se", "8f", 0, 0.3677, 0.0677]], "relaxed_in": "r²SCAN+rVV10", "starting_structure": "a calculated one from the Open Quantum Materials Database"}, "values": {"electron_frohlich_coupling": 2.48, "electron_polaron_binding_meV": 47, "electron_polaron_mass_m_e": 1.5, "hole_frohlich_coupling": 1.94, "hole_polaron_binding_meV": 36, "hole_polaron_mass_m_e": 0.82, "mean_longitudinal_polar_phonon_meV": 18}, "ground_state": {"method": "r²SCAN+rVV10", "program": "dft", "energy_above_hull_meV_per_atom": 40, "magnetic_order": "none"}, "notes_on_the_results": {"notes": ["ε∞ is 6.49 and ε₀ is 14.8, and 1/ε∞ − 1/ε₀, as a mean over directions, is 0.0858. The longitudinal polar modes that screen most lie between 13 and 23 meV.", "Electrons, at the zone-boundary point k = (0, 1, 0): the conductivity mass is 0.85, and α uses ⟨√m⟩² = 1.0. Summed over the polar modes, α is 2.48, and with a mean phonon of 18 meV the length √(ħ/2mω) is 14.1 Å. The polaron is bound by 46.6 meV, and its mass is 1.5. With the band's anisotropy, the coupling adds to the polaron's mass, to first order, as α = 2.94 would in a round band. By direction and band, the masses run from about 0.45 to 3.0 or more, so one mass stands for them only roughly.", "Holes, at Γ: the conductivity mass is 0.51, and α uses ⟨√m⟩² = 0.63. Summed over the polar modes, α is 1.94, and with a mean phonon of 18 meV the length √(ħ/2mω) is 18.3 Å. The polaron is bound by 35.8 meV, and its mass is 0.82. With the band's anisotropy, the coupling adds to the polaron's mass, to first order, as α = 2.49 would in a round band. By direction and band, the masses run from about 0.21 to 1.9 or more, so one mass stands for them only roughly.", "Each band within 0.12 eV of an edge is calculated out to 0.4 Å⁻¹ from it, and interpolated smoothly between the calculated directions. The conductivity mass is from the carriers' mean squared speed in those bands, by Boltzmann's weights. Their kT is set to two fifths of the phonons' energy, so that a parabolic band's current would be carried at that energy.", "For the coupling and the range of masses, a band is taken as a parabola in each direction, which understates α and the polaron's mass where it flattens further out. Where it doesn't reach the phonons' energy, the parabola is fitted where it comes nearest to that, and is rough. In the coupling, a split-off band counts by its Boltzmann factor at 300 K, or is left out if it's over 0.04 eV away and flat in some direction. A polaron's mass is the conductivity mass times the factor that Feynman's whole solution gives for the ellipsoid that best fits its band."]}, "run_times": {"this_property": ["r²SCAN+rVV10 finite-difference Γ-point phonons with their ground state (12 atoms, 48 k-points): 49 s on 16 vCPUs (AMD EPYC).", "r²SCAN DFPT permittivity and Born charges with their ground state (12 atoms, 48 k-points, further k-points of its own for the field's response): 50 s on 16 vCPUs (AMD EPYC).", "r²SCAN+rVV10 single point with band energies, 2 runs (12 atoms, 24 k-points, bands at 56 k-points): 12 to 22 s each on 16 vCPUs (Intel Xeon).", "Together these used 35 vCPU-minutes."]}}